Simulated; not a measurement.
{"formula": "La6Rh3Pt", "space_group": "P2_1/m", "property": "relaxed structure and formation energy", "method": {"name": "r²SCAN", "program": "our DFT code", "known_error": "On alloys and other crystals with few anions or none in our tests, it missed measured formation enthalpies by 0.05 eV per atom and volumes by 1.5% on average. Its competing phases and elements may have used any of our builds. Put on one zero, their energies agreed within 0.13 meV per atom in nine of ten, but about one magnetic run in fifty ended in another state."}, "notes": ["The values with spin–orbit coupling rest on a further run, with no atom moved. All the others leave it out. In our tests on six compounds, our DFT code and VASP differed by 0.01 eV per atom on average in the coupling's effect on the formation energy.", "The hull is built from a list of measured and predicted phases of these elements, in the same method. Most of those were relaxed by a learned potential and then loosely by DFT, which in a few left the potential's cell as it was.", "In our tests the cohesive energies of 22 transition metals missed by 0.4 eV per atom on average, and a compound carries its elements' errors in proportion.", "The states at the Fermi level are averaged over about 0.1 eV.", "A label such as La1 counts that element's sites, in the structure's order.", "The formation energy is relative to double hcp La, fcc Rh and fcc Pt.", "Our list of phases has no other structure of this formula, so none was compared."], "values": {"formation_energy_eV_per_atom": -0.774, "energy_above_hull_meV_per_atom": 17, "cohesive_energy_eV_per_atom": 5.33, "band_gap_eV": 0.0, "states_at_fermi_level_per_eV_per_atom": 0.72, "unenhanced_sommerfeld_coefficient_mJ_per_K2_per_mol_of_atoms": 1.7, "density_g_per_cm3": 7.67, "volume_Å3_per_atom": 28.95, "magnetic_order": "none", "formation_energy_with_spin_orbit_eV_per_atom": -0.764, "band_gap_with_spin_orbit_eV": 0.0, "states_at_fermi_level_with_spin_orbit_per_eV_per_atom": 0.73, "dimensions_of_bonding": 3, "is_polar": false, "nearest_neighbours_Å": {"La–Rh": 2.77, "La–Pt": 3.01}, "neighbours": {"La1": "3 Pt (2 at 3.01 and 1 at 3.13 Å), 2 Rh at 3.01 Å and 8 La at 3.90 to 3.96 Å", "La2": "3 Rh (2 at 2.95 and 1 at 2.99 Å), 2 Pt at 3.13 Å and 5 La (1 at 3.67, 2 at 3.81 and 2 at 3.91 Å)", "La3": "3 Rh (1 at 2.90 and 2 at 2.94 Å), 2 Pt at 3.27 Å and 7 La at 3.67 to 4.04 Å", "La4": "4 Rh (2 at 2.86, 1 at 2.97 and 1 at 3.02 Å) and 2 La at 3.91 Å", "La5": "3 Rh (2 at 2.77 and 1 at 2.88 Å) and 10 La at 3.76 to 4.17 Å", "La6": "3 Rh (2 at 2.78 and 1 at 2.83 Å) and 6 La at 3.73 to 3.93 Å [1 more Rh at 3.78 Å]", "Rh1, Rh2 and Rh3": "6 La at 2.77 to 3.02 Å [octahedron, angles 81 to 110°]", "Pt": "7 La (2 at 3.01, 3 at 3.13 and 2 at 3.27 Å)"}, "lowest_mixture_of_other_formulas": [{"formula": "La5Rh3", "space_group": "P-1", "share_of_atoms": 0.533, "formation_energy_eV_per_atom": -0.67, "structure_is_from": "Alexandria"}, {"formula": "La4Pt3", "space_group": "R-3c", "share_of_atoms": 0.233, "formation_energy_eV_per_atom": -1.126, "structure_is_from": "Alexandria"}, {"formula": "La4Rh3", "space_group": "I-43d", "share_of_atoms": 0.233, "formation_energy_eV_per_atom": -0.736, "structure_is_from": "the Materials Project"}], "energy_above_that_mixture_meV_per_atom": 17}, "structure": {"cell": {"a": 12.04, "b": 4.171, "c": 12.327, "beta": 110.71}, "sites": [["La", "2e", 0.0529, 0.25, 0.3939], ["La", "2e", 0.2336, 0.25, 0.7656], ["La", "2e", 0.3995, 0.25, 0.5669], ["La", "2e", 0.4427, 0.25, 0.1038], ["La", "2e", 0.7421, 0.25, 0.7317], ["La", "2e", 0.9022, 0.25, 0.0545], ["Rh", "2e", 0.419, 0.25, 0.3394], ["Rh", "2e", 0.6683, 0.25, 0.0573], ["Rh", "2e", 0.9963, 0.25, 0.793], ["Pt", "2e", 0.8108, 0.25, 0.4351]], "relaxed_in": "r²SCAN", "before_relaxation": {"source": "a calculated one from the Alexandria database", "space_group": "P2_1/m", "cell": {"a": 12.064, "b": 4.17, "c": 12.403, "beta": 110.81}, "sites": [["La", "2e", 0.0502, 0.25, 0.3939], ["La", "2e", 0.236, 0.25, 0.766], ["La", "2e", 0.3976, 0.25, 0.5647], ["La", "2e", 0.4425, 0.25, 0.1061], ["La", "2e", 0.7443, 0.25, 0.73], ["La", "2e", 0.9002, 0.25, 0.0533], ["Rh", "2e", 0.4209, 0.25, 0.3401], ["Rh", "2e", 0.667, 0.25, 0.0578], ["Rh", "2e", 0.9988, 0.25, 0.7895], ["Pt", "2e", 0.8087, 0.25, 0.4353]]}}, "notes_on_the_results": {"notes": ["DFT reaches this structure both by itself and after a learned potential has taken the relaxation's first steps. No distortion of lower symmetry was looked for, except any that an order of spins or orbitals brings, so the crystal may be unstable against one.", "No lower state came from starting with parallel or opposed spins."]}, "run_times": {"relaxation_and_ground_state": ["The learned potential PET-MAD, first guess at the structure, which DFT may not use (20 atoms): 11 s on 4 vCPUs (Intel Xeon).", "Our DFT code, r²SCAN single point, 13 runs (20 atoms, spin-polarised): from 47 s (60 k-points, light settings) to 3.4 min (18 k-points) on 4 vCPUs, summing to 22 min.", "Our DFT code, r²SCAN single point, 3 runs (20 atoms): from 11 s (60 k-points, light settings) to 34 s (60 k-points, spin-polarised, light settings) on 16 vCPUs, summing to 67 s.", "Our DFT code, r²SCAN relaxation, 2 runs (20 atoms): 66 s (32 k-points, 5 steps) and 3.6 min (72 k-points, 7 steps) on 4 vCPUs.", "Our DFT code, r²SCAN single point with band energies (20 atoms, 84 k-points, bands at 148 k-points): 2.5 min on 4 vCPUs (Intel Xeon 6975P-C).", "Our DFT code, r²SCAN single point with density of states (20 atoms, 48 k-points, 384-point k-mesh for the density of states): 80 s on 4 vCPUs (AMD EPYC 9R45).", "Our DFT code, r²SCAN+SOC single point with density of states (20 atoms, 48 k-points, 384-point k-mesh for the density of states): 2.9 min on 16 vCPUs (AMD EPYC).", "Together these used 3.1 vCPU-hours."]}}